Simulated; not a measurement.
{"formula": "LaNi2Zn4", "space_group": "P4_2/mnm", "property": "optical response and colour of a metal", "method": {"name": "r²SCAN", "program": "dft", "known_error": "In our tests on 21 metals, its reflectance near 633 nm missed the measured one by 4 percentage points in the median, but by 19 to 28 in copper, TiN and AuAl₂, and in an earlier test by 38 in VN."}, "notes": ["The spectrum is that of independent particles, without local fields or spin–orbit coupling. The free electrons' damping isn't calculated, but taken as 0.1 eV. The transitions between bands are smeared by 0.1 eV, and their lifetimes, which would smooth peaks and dips, are left out.", "A reflectance is a flat surface's at normal incidence, and the colour is that of its mirror reflection in daylight. They and ε are means over polarisations. The film is free-standing and has that mean ε, and the sunlight is AM1.5G. The sphere is far smaller than the wavelength, and a value for a range is a mean over photon energy.", "r²SCAN misplaces the f levels of La, so the transitions from or to them are unreliable.", "The lowest plasmon is taken as the first energy at which ε₁ rises through zero with an ε₂ under 2, or under 5 if that zero is sharp. The strongest peak of energy loss can lie far higher. Over 8 eV ε₁ often grazes zero, so the plasmon can be many eV wide, and another zero could have counted. Its energy hasn't been tested against measurement."], "values": {"unscreened_plasma_energy_of_free_electrons_eV": 4.41, "least_unscreened_plasma_energy_over_polarisations_eV": 3.89, "polarisation_of_plasmon_and_onset": "along c", "lowest_plasmon_eV": 12.84, "interband_onset_eV": null, "reflectance_percent": {"450 nm": 55, "550 nm": 58, "633 nm": 60, "650 nm": 60}, "permittivity_at_633_nm": {"ε1": -4.5, "ε2": 22}, "interband_ε2": {"0.5 eV": 64, "0.75 eV": 44, "1 eV": 36, "1.25 eV": 27, "1.5 eV": 27, "2 eV": 21, "3 eV": 15, "5 eV": 7.3}, "plasmonic_quality_−ε1/ε2_at_633_nm": 0.2, "colour_CIELAB": {"L*": 81, "a*": 2, "b*": 2, "C*": 3}, "sunlight_absorbed_by_an_opaque_piece_percent": 38, "daylight_through_a_10_nm_film_percent": 22, "width_of_hyperbolic_range_eV": 0.0, "absorption_of_a_small_sphere_in_water_um2_per_um3": {"400 to 700 nm": 15, "700 to 1350 nm": 4.9}, "mean_interband_ε2_from_800_to_2500_nm": 37}, "structure": {"cell": {"a": 7.333, "c": 4.088}, "sites": [["La", "2a", 0, 0, 0], ["Ni", "4f", 0.2673, 0.2673, 0], ["Zn", "8i", 0.1536, 0.5882, 0]], "relaxed_in": "r²SCAN", "starting_structure": "a calculated one from the Alexandria database"}, "ground_state": {"method": "r²SCAN", "program": "dft", "energy_above_hull_meV_per_atom": 8, "magnetic_order": "none"}, "notes_on_the_results": {"notes": ["The free electrons' plasma energy is 4.41 eV (3.9 across c and 5.3 along c). The plasmon is given for light polarised along c, where the crystal conducts best. With the transitions between bands, the lowest plasmon lies at 12.84 eV, where that polarisation's ε₁ rises through zero and ε₂, with the free electrons' part, is 0.96.", "For light polarised along c, the ε₂ of the transitions between bands is already over 1 at 0.3 eV, the lowest energy that is looked at, so no onset is given. A clear window, in which it stays under 1 just above the plasmon, is looked for only where the plasmon lies under 5 eV.", "At 633 nm, depending on the polarisation, it reflects 57% across c and 65% along c, a contrast of 8 points.", "The absorption of a small sphere of it in water has no strong, clear peak between 0.5 and 5 eV, but rises to 70 μm² per μm³ by 5 eV. The sphere's plasmon needs ε₁ near −3.5 and a small ε₂.", "From 1.39 eV to 1.44 eV, ε₁ is negative for one polarisation and positive for another. But to count as hyperbolic it has to be larger in size than ε₂ in both, and no such range is 0.05 eV wide. Within that stretch it comes nearest at 1.40 eV, where ε is 0.28 + 30i across c and −9.6 + 21i along c."]}, "run_times": {"this_property": ["r²SCAN single point with independent-particle optics (14 atoms, 252 k-points, 63-point k-mesh for the optics, 209 bands, k·p interpolation between the k-points): 2.3 min on 4 vCPUs (AMD EPYC)."]}}